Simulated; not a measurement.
{"formula": "Ba2RhZn", "space_group": "P6_3/mmc", "property": "relaxed structure and formation energy", "method": {"name": "r²SCAN+rVV10", "program": "dft", "known_error": "On layered crystals in our tests, it missed measured formation enthalpies by 0.08 eV per atom and volumes by 1.9% on average. Its competing phases and elements may have used any of our builds. Put on one zero, their energies agreed within 0.13 meV per atom in nine of ten, but about one magnetic run in fifty ended in another state."}, "notes": ["A learned potential took the relaxation's first steps, and DFT finished it. No distortion of lower symmetry was looked for, except any that an order of spins or orbitals brings, so the crystal may be unstable against one.", "In our tests the cohesive energies of 22 transition metals missed by 0.4 eV per atom on average, and a compound carries its elements' errors in proportion.", "The states at the Fermi level are averaged over about 0.1 eV.", "The formation energy is relative to bcc Ba, fcc Rh and hcp Zn."], "structure": {"cell": {"a": 4.43, "c": 17.02}, "sites": [["Ba", "4f", "1/3", "2/3", 0.627], ["Rh", "2b", 0, 0, 0.25], ["Zn", "2c", "1/3", "2/3", 0.25]], "relaxed_in": "r²SCAN+rVV10", "before_relaxation": {"source": "a calculated one from the Open Quantum Materials Database", "space_group": "P6_3/mmc", "cell": {"a": 4.506, "c": 17.072}, "sites": [["Ba", "4f", "1/3", "2/3", 0.6268], ["Rh", "2b", 0, 0, 0.25], ["Zn", "2c", "1/3", "2/3", 0.25]]}}, "values": {"formation_energy_eV_per_atom": -0.32, "cohesive_energy_eV_per_atom": 3.31, "band_gap_eV": 0.0, "states_at_fermi_level_per_eV_per_atom": 0.61, "unenhanced_sommerfeld_coefficient_mJ_per_K2_per_mol_of_atoms": 1.44, "density_g_per_cm3": 5.08, "volume_Å3_per_atom": 36.17, "magnetic_order": "antiferromagnetic", "kind_of_order_is_decided_in_this_method": false, "net_moment_μB_per_formula_unit": 0.0, "dimensions_of_bonding": 2, "is_polar": false, "nearest_neighbours_Å": {"Rh–Zn": 2.56, "Ba–Rh": 3.31}, "neighbours": {"Ba": "3 Rh at 3.31 Å and 3 Zn at 3.31 Å", "Rh": "3 Zn at 2.56 Å and 6 Ba at 3.31 Å", "Zn": "3 Rh at 2.56 Å and 6 Ba at 3.31 Å"}, "energy_above_hull_meV_per_atom": null}, "notes_on_the_results": {"notes": ["The energy above the hull has no value, since the competing phases weren't searched for spins that no one atom holds, which could lower them too. Nor were the elements, so the formation energy may be too low.", "The strongest bonds, judged by their lengths, form layers, and the shortest contact between those is Ba–Ba at 5.02 Å.", "The magnetic order is undecided, since the runs disagree on how the lowest states rank. The spin density's absolute value adds up to 0.64 μB per formula unit, and the moments within atomic spheres, without their signs, to 0.07. Before it's relaxed, this state lies 3.4 meV per atom below the one without spin, and 3.4 on a finer k-mesh. Another pattern of the spins is too close in energy to rank, so the pattern is in doubt, and with it the bands near the Fermi level. DFT often gives a metal weak moments that the real one lacks, so this one's may not be real.", "A listed phase of this formula and space group, which may be the crystal itself, relaxes to a magnetic state that is too close in energy to rank, so the kind of order isn't decided."]}, "run_times": {"relaxation_and_ground_state": ["The learned potential PET-MAD, first guess at the structure, which DFT may not use (8 atoms): 13 s on 4 vCPUs (AMD EPYC).", "r²SCAN+rVV10 single point, 4 runs (8 atoms): from 7 s (192 k-points, light settings) to 19 s (192 k-points, spin-polarised, light settings) on 4 vCPUs (AMD EPYC), summing to 59 s.", "r²SCAN+rVV10 relaxation, 3 runs (8 atoms): from 10 s (363 k-points, 4 steps) to 24 s (243 k-points, spin-polarised, 6 steps) on 16 vCPUs (AMD EPYC), summing to 57 s.", "r²SCAN+rVV10 single point, 29 runs: from 13 s (8 atoms, 363 k-points) to 7.4 min (8 atoms, 900 k-points, spin-polarised) on 4 vCPUs (Intel Xeon), summing to 42 min.", "r²SCAN+rVV10 relaxation (8 atoms, 363 k-points, spin-polarised, 4 steps): 3.0 min on 4 vCPUs (Intel Xeon).", "r²SCAN+rVV10 single point with band energies (8 atoms, 363 k-points, bands at 111 k-points, spin-polarised): 2.7 min on 4 vCPUs (Intel Xeon).", "Together these used 3.5 vCPU-hours."]}}